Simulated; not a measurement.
{"formula": "Cs2SrNiF6", "space_group": "Fm-3m", "property": "magnetic ground state among collinear orders", "method": {"name": "r²SCAN+U (U = 2.4 eV on Ni)", "program": "dft", "known_error": "On oxides and halides with a U in our tests, it told rightly whether a magnet has a net moment or is an antiferromagnet in 158 of 184, missed measured ordered moments by 0.3 μB on average, and gave an order to 10 of 11 that really have none. Its competing phases and elements may have used any of our builds. Put on one zero, their energies agreed within 0.13 meV per atom in nine of ten, but about one magnetic run in fifty ended in another state."}, "notes": ["The moments are spins alone, and a site's is that within a sphere whose radius is about 0.4 of its atom's shortest bond.", "In our tests on five chlorides and bromides, the gap in r²SCAN with a U was up to 1.5 eV too narrow. We have tested no fluoride, whose gap may be several eV too narrow."], "caution": "Some of these results are doubtful; see the notes after them.", "structure": {"cell": {"a": 8.887}, "sites": [["Cs", "8c", 0.25, 0.25, 0.25], ["Sr", "4a", 0, 0, 0], ["Ni", "4b", 0.5, 0.5, 0.5], ["F", "24e", 0.2707, 0, 0]], "relaxed_in": "r²SCAN+U (U = 2.4 eV on Ni)", "starting_structure": "a calculated one from the Alexandria database"}, "values": {"magnetic_order": "antiferromagnetic", "kind_of_order_is_decided_in_this_method": false, "net_moment_μB_per_formula_unit": 0.0, "site_moments_μB": {"Ni": [1.76, -1.76]}, "list_of_orders": [{"order": "the ground state's order (spins opposed in half of the Ni–Ni pairs at 6.28 Å)", "energy_meV_per_magnetic_atom": -0.3}, {"order": "parallel spins", "energy_meV_per_magnetic_atom": 0}, {"order": "spins opposed in 2/3 of the Ni–Ni pairs at 6.28 Å", "energy_meV_per_magnetic_atom": 0.0}, {"order": "no moments", "energy_meV_per_magnetic_atom": 3148}]}, "ground_state": {"method": "r²SCAN+U", "program": "dft", "energy_above_hull_meV_per_atom": 12}, "notes_on_the_results": {"notes": ["By their coarse meshes of k-points, the list's energies can be several meV off.", "The lowest orders that were compared lie within 1 meV per magnetic atom of each other, so in this method the crystal would order only below about 10 K, if at all, unless other pairs of spins couple more strongly.", "The magnetic order is undecided, since the lowest states are too close to rank with confidence. One of them has a net moment of 2.0 μB per formula unit, and the values are for another. Spins are opposed in half of the Ni–Ni pairs at 6.28 Å and in all at 8.89 Å. The spins form alternating (111) layers, 5.1 Å apart. With its spins parallel, the net moment is 2.00 μB per formula unit, which counts the spin outside the spheres too.", "This is the lowest state found from four collinear starts. The list's distances and energies, per Ni, are from rougher runs with fewer k-points, on the structure relaxed from parallel spins. With the full k-points, and relaxed only where that promised a gain, this state lies 0.3 meV per Ni below parallel spins. Relaxing this order promised next to no gain, so its structure is the one to which the parallel start relaxed. The gap depends on the order: in r²SCAN+U and on the same k-points, another state, with a net moment of 2.0 μB per formula unit, has a gap that is 0.09 eV narrower. In the list, the state at +3148 is a metal."]}}